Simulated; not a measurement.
{"formula": "Ba2CaAu3Bi4", "space_group": "P-4m2", "property": "optical response and colour of a metal", "method": {"name": "r²SCAN+rVV10", "program": "dft", "known_error": "In our tests on 21 metals, its reflectance near 633 nm missed the measured one by 4 percentage points in the median, but by 19 to 28 in copper, TiN and AuAl₂, and in an earlier test by 38 in VN."}, "notes": ["The spectrum is that of independent particles, without local fields or spin–orbit coupling. The free electrons' damping isn't calculated, but taken as 0.1 eV. The transitions between bands are smeared by 0.1 eV, and their lifetimes, which would smooth peaks and dips, are left out.", "A reflectance is a flat surface's at normal incidence, and the colour is that of its mirror reflection in daylight. They and ε are means over polarisations. The film is free-standing and has that mean ε, and the sunlight is AM1.5G. The sphere is far smaller than the wavelength, and a value for a range is a mean over photon energy. The dip is the lowest clear local minimum from 390 to 750 nm, and its place is only rough.", "r²SCAN+rVV10 puts the filled d bands of Au too high, so any transitions from them begin too low, in a true metal by some tenths of an eV.", "The lowest plasmon is taken as the first energy at which ε₁ rises through zero with an ε₂ under 2, or under 5 if that zero is sharp. The strongest peak of energy loss can lie far higher. Over 8 eV ε₁ often grazes zero, so the plasmon can be many eV wide, and another zero could have counted. Its energy hasn't been tested against measurement."], "structure": {"cell": {"a": 4.921, "c": 12.447}, "sites": [["Ba", "2g", 0, 0.5, 0.2637], ["Ca", "1a", 0, 0, 0], ["Au", "1b", 0.5, 0.5, 0], ["Au", "2g", 0, 0.5, 0.6288], ["Bi", "1c", 0.5, 0.5, 0.5], ["Bi", "1d", 0, 0, 0.5], ["Bi", "2g", 0, 0.5, 0.8533]], "relaxed_in": "r²SCAN+rVV10", "starting_structure": "a calculated one from the Alexandria database"}, "values": {"unscreened_plasma_energy_of_free_electrons_eV": 3.52, "least_unscreened_plasma_energy_over_polarisations_eV": 1.26, "polarisation_of_plasmon_and_onset": "across c", "lowest_plasmon_eV": 10.82, "interband_onset_eV": null, "reflectance_percent": {"450 nm": 46, "550 nm": 43, "633 nm": 44, "650 nm": 44}, "permittivity_at_633_nm": {"ε1": 5.6, "ε2": 15}, "dip_in_reflectance": {"wavelength_nm": 560, "reflectance_percent": 43}, "interband_ε2": {"0.5 eV": 15, "0.75 eV": 16, "1 eV": 11, "1.25 eV": 15, "1.5 eV": 17, "2 eV": 15, "3 eV": 13, "5 eV": 6.2}, "colour_CIELAB": {"L*": 72, "a*": 0, "b*": -3, "C*": 3}, "sunlight_absorbed_by_an_opaque_piece_percent": 52, "daylight_through_a_10_nm_film_percent": 29, "width_of_hyperbolic_range_eV": 0.15, "absorption_of_a_small_sphere_in_water_um2_per_um3": {"400 to 700 nm": 15, "700 to 1350 nm": 7.4}, "mean_interband_ε2_from_800_to_2500_nm": 15}, "ground_state": {"method": "r²SCAN+rVV10", "program": "dft", "energy_above_hull_meV_per_atom": 84, "magnetic_order": "none"}, "notes_on_the_results": {"notes": ["The free electrons' plasma energy is 3.52 eV (4.2 across c and 1.3 along c). The plasmon is given for light polarised across c, where the crystal conducts best. That polarisation's ε₁ first rises through zero at 1.19 eV, but with an ε₂ of 11 that is too damped to count as a plasmon. The lowest zero that is sharp, or has little loss, is the plasmon at 10.82 eV.", "Up to 8 eV, the mean ε₂ of the transitions between bands has local peaks of 22 at 0.6 eV and 18 at 1.4 eV. For light polarised across c, the ε₂ of the transitions between bands is already over 1 at 0.3 eV, the lowest energy that is looked at, so no onset is given. A clear window, in which it stays under 1 just above the plasmon, is looked for only where the plasmon lies under 5 eV.", "At 633 nm, depending on the polarisation, it reflects 42% across c and 49% along c, a contrast of 7 points.", "The absorption of a small sphere of it in water has no strong, clear peak between 0.5 and 5 eV, but rises to 80 μm² per μm³ by 5 eV. The sphere's plasmon needs ε₁ near −3.5 and a small ε₂.", "From 0.36 eV to 0.51 eV the crystal is hyperbolic: ε₁ is negative for one polarisation and positive for another, and in both larger in size than ε₂. The loss matters least at 0.47 eV, where ε is −43 + 29i across c and 19 + 13i along c. Its lower end is set by the positive ε₁, and just beyond it ε is 17 + 17i along c. Its upper end is set by the negative ε₁, and just beyond it ε is −30 + 32i across c."]}, "run_times": {"this_property": ["r²SCAN+rVV10 single point with independent-particle optics (10 atoms, 196 k-points, 98-point k-mesh for the optics, 172 bands, k·p interpolation between the k-points): 1.9 min on 4 vCPUs (AMD EPYC)."]}}